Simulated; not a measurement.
{"material": "amorphous B₅₀Si₅₀ oxynitride with 30% N", "nominal_atomic_percent": {"B": 19.83, "N": 18.1, "O": 42.24, "Si": 19.83}, "how_its_cells_were_made": "The learned potential PET-MAD-S 1.6 cooled 6 melts of about 100 atoms (starting temperature 4100 to 4500 K) at 110 to 120 K/ps, with its pressure corrected to DFT's, to 45% of their starting temperature, and then to 300 K in a few ps. VASP, in r²SCAN+rVV10 without spin, then relaxed each glass's atoms and volume at 0 K. Springs kept the hot anions from pairing. So fast a quench leaves more disorder than a real glass has, and the composition may really crystallise or unmix.", "caution": "Some of these results are doubtful; see the notes after them.", "cell": "Number 5 of 6. One cell's values scatter about the glass's.", "atoms_in_the_cell": {"B": 19, "N": 19, "O": 42, "Si": 21}, "structure": {"method": "A learned potential's quench, last relaxed in r²SCAN+rVV10 by our DFT code.", "cubic_cell_side_angstrom": 11.021, "positions_angstrom": {"B": [[10.79, 9.16, 5.96], [2.01, 3.9, 6.16], [5.38, 4.98, 9.9], [1.7, 2.36, 7.13], [0.48, 6.12, 10.27], [3.95, 4.22, 7.8], [0.77, 11.01, 7.24], [2.25, 9.24, 6.01], [5.85, 3.86, 6.33], [5.89, 10.02, 4.19], [7.37, 3.42, 2.45], [9.16, 2.27, 3.74], [5.67, 2.32, 1.06], [5.11, 8.52, 10.33], [0.42, 6.3, 2.72], [7.13, 6.82, 10.14], [10.86, 4.42, 1.18], [8.02, 3.16, 7.23], [9.81, 0.0, 2.99]], "N": [[7.92, 2.25, 3.02], [1.01, 7.38, 3.08], [4.19, 4.69, 9.38], [10.72, 5.2, 2.37], [6.72, 10.76, 3.58], [5.0, 9.25, 4.88], [0.04, 4.87, 10.85], [0.98, 9.83, 6.41], [2.64, 3.46, 7.4], [10.92, 0.0, 10.88], [8.81, 0.9, 10.02], [7.95, 4.75, 2.34], [10.55, 0.06, 8.01], [6.16, 3.49, 1.67], [2.43, 0.93, 0.66], [0.84, 3.04, 6.12], [9.62, 3.54, 4.29], [8.85, 0.01, 1.85], [6.39, 5.46, 10.63]], "O": [[5.17, 3.53, 7.46], [1.77, 6.04, 9.76], [4.63, 9.68, 9.75], [3.29, 5.63, 0.89], [10.77, 7.27, 10.24], [8.25, 6.83, 0.07], [3.9, 5.54, 7.17], [6.37, 8.07, 10.2], [8.91, 9.28, 10.63], [9.85, 1.07, 3.87], [7.95, 0.48, 7.45], [10.77, 7.81, 5.76], [9.22, 6.35, 4.15], [1.42, 9.43, 1.42], [7.51, 6.64, 8.77], [6.24, 1.09, 1.27], [9.35, 2.97, 6.97], [4.05, 6.78, 4.81], [3.66, 1.1, 9.25], [2.5, 4.7, 5.17], [10.03, 8.15, 1.56], [10.32, 5.29, 6.23], [8.43, 9.05, 8.05], [0.01, 3.02, 1.15], [2.3, 3.41, 10.56], [0.2, 2.33, 9.44], [7.21, 3.64, 6.24], [5.02, 10.73, 7.34], [5.24, 4.47, 5.25], [8.25, 7.08, 6.38], [5.61, 6.31, 1.95], [10.72, 10.02, 3.21], [1.7, 1.0, 7.37], [4.2, 7.82, 0.06], [9.6, 9.87, 5.91], [2.42, 8.94, 4.68], [7.57, 2.8, 8.48], [6.2, 0.74, 9.46], [3.78, 7.98, 2.56], [5.99, 8.26, 7.22], [3.28, 8.93, 6.89], [4.62, 2.5, 0.21]], "Si": [[9.47, 7.84, 0.08], [7.36, 0.73, 2.43], [9.29, 4.96, 3.35], [9.09, 10.36, 7.36], [4.22, 6.94, 1.4], [4.87, 9.27, 6.63], [0.29, 8.72, 2.39], [4.86, 0.03, 8.93], [10.44, 0.9, 9.47], [3.31, 1.82, 10.66], [7.51, 7.77, 7.64], [2.91, 5.08, 10.42], [7.6, 1.24, 8.87], [6.57, 5.13, 1.33], [3.77, 8.2, 4.16], [9.23, 10.74, 0.22], [0.62, 3.27, 10.66], [9.63, 6.66, 5.69], [10.32, 3.68, 5.88], [1.34, 10.8, 0.63], [3.93, 5.4, 5.58]]}}, "density": {"method": "The volume that VASP's r²SCAN+rVV10 gave after the learned potential's quench.", "known_error": "It was 4% from the measured density (root mean square) in 45 oxide glasses and dense films.", "g_per_cm3": 2.15}, "thermal_conductivity": {"method": "Calculated by the harmonic theory of Allen and Feldman, in r²SCAN+rVV10 without spin, by our plane-wave PAW DFT code. That relaxed the cell's atoms again at its volume, to 0.003 eV/Å, and found its force constants by perturbation theory, at 500 eV and Γ. They were interpolated to 4×4×4 wavevectors, with the long-ranged forces of the Born charges. A mode's diffusivity sums its couplings to the others by the heat flux, and we gave that sum's delta function a Gaussian's standard deviation of 1.8 meV, which is four spacings of the lower half of the modes. The modes have Bose–Einstein statistics, and the structure is frozen at every temperature. Anharmonicity, the long free paths of sound waves, any electrons' heat and a film's interfaces are left out.", "known_error": "It usually reads low, and it failed its check on films. For about 55 bulk oxide glasses at room temperature, it gave a median 0.8 of the measured value, and 0.65 to 1.1 for eight in ten. About a quarter of those were measured as diffusivities, which we multiplied by our own heat capacities. For 19 oxide and nitride films the median was 0.8 too, but that range was 0.5 to 1.6, and it predicted the changes between one laboratory's films no better than assuming none. In–Zn and In–Ga–Zn oxides read 0.45 to 0.75, and no oxide of Hf or Zr could be checked. Other temperatures are nearly unchecked, and the cold values can be much lower still, as Si₃N₄'s was at 100 K.", "at_300_k_w_per_m_k": 0.811, "along_x_y_and_z_at_300_k_w_per_m_k": [0.894, 0.946, 0.594], "by_temperature_w_per_m_k": {"100 K": 0.374, "150 K": 0.531, "200 K": 0.649, "250 K": 0.74, "300 K": 0.811, "400 K": 0.914, "500 K": 0.982, "600 K": 1.03}}, "dielectric_response": {"method": "Perturbation theory in r²SCAN+rVV10 by our DFT code, on a shifted 2×2×2 mesh, with the ions' part from the harmonic modes at Γ. One soft mode can dominate that part in a cell.", "known_error": "These weren't themselves checked against measurements. In 356 oxide cells both constants were a median 2% above those of a method in VASP, whose static constant erred by about 25% against measured oxides. That one was 1.6 to 1.8 times too high for five of nine films with much La or Zr, and only 0.4 to 0.6 of the four highest measured constants, those of Nb₂O₅, SrTa₂O₆, LaLuO₃ and a bismuth borate.", "electronic_dielectric_constant": 2.51, "static_dielectric_constant": 4.34, "mean_born_charges_e": {"B": 2.05, "N": -1.93, "O": -1.67, "Si": 3.23}}, "notes_on_the_results": {"caution": ["In this cell, as last relaxed in r²SCAN+rVV10 by our DFT code, boron has only two neighbours within 2 Å at 3 of 19 sites. The learned potential's fast quench often leaves such atoms, which a real glass needn't have. In r²SCAN+rVV10, cells with them typically have a harmonic mode at 1,800 to 2,100 cm⁻¹, which cells without them lack."]}, "run_times": ["r²SCAN+rVV10 relaxation, perturbation theory with a field and Allen–Feldman sums in our DFT code (101 atoms): 480 s on 16 vCPUs (AMD EPYC)."]}